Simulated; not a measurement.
{"formula": "TlPu2I6", "space_group": "P-31m", "property": "effective masses", "method": {"name": "r²SCAN+rVV10 without spin–orbit coupling or phonons, as the bare bands' conductivity masses, averaged over each edge's carriers at 300 K", "program": "The DFT code and BoltzTraP2 26.3.1"}, "notes": ["A carrier's mass is the harmonic mean over directions.", "The distance to the next band is the least at one k-point, among the states within 0.1 eV of the edge.", "The masses are averaged over magnetic domains.", "A density-of-states mass is that of one band with both spins which would hold as many carriers.", "The moments are held in their order, which a real crystal may have lost at 300 K. Another order, even of nearly the same energy, can halve or double a heavy mass.", "Values are capped at 50 mₑ. A heavier mass is only rough, and the interpolation's noise can make it far too light.", "In reality an actinide's 5f bands are much changed by spin–orbit coupling and by correlation, which are left out, so the figures for any edge that is made of them are only a rough guide.", "The remaining notes are on the crystal's structure and ground state.", "A partly filled 5f shell has several states in r²SCAN, and a calculation can end in one that is up to 0.1 eV per atom above the lowest, with another gap and another ranking of the magnetic orders.", "r²SCAN puts the filled 5f levels of plutonium too high and the empty ones too low, so the real gap may be much wider than r²SCAN's, as it was by 1.5 to 2 eV in our tests of three dioxides.", "With spin–orbit coupling a gap in r²SCAN+rVV10 is usually too narrow, so it needn't be nearer the real one than the gap without.", "r²SCAN+rVV10 can choose the wrong magnetic order, or give one to a crystal that really has none."], "caution": "Some of these results are doubtful; see the notes after them.", "values": {"electron_mass_mₑ": 19, "electron_masses_by_direction_mₑ": {"in the ab plane": 15, "along c": 47}, "electron_density_of_states_mass_mₑ": 10, "effective_density_of_conduction_states_at_300_K_per_cm3": 8.1e+20, "conduction_bottom_at": "L", "distance_to_the_next_conduction_band_of_its_spin_eV": 0.06, "distance_to_the_conduction_bottom_of_the_other_spin_eV": 1.44, "hole_mass_mₑ": "over 50", "hole_masses_by_direction_mₑ": {"in the ab plane": "over 50", "along c": "over 50"}, "hole_density_of_states_mass_mₑ": 13, "effective_density_of_valence_states_at_300_K_per_cm3": 1.1e+21, "valence_top_at": "M", "distance_to_the_next_valence_band_of_its_spin_eV": 0.4, "distance_to_the_valence_top_of_the_other_spin_eV": 2.01}, "structure": {"cell": {"a": 7.995, "c": 7.396}, "sites": [["Tl", "1a", 0, 0, 0], ["Pu", "2d", "1/3", "2/3", 0.5], ["I", "6k", 0.3627, 0, 0.2501]], "relaxed_in": "r²SCAN+rVV10", "starting_structure": "a calculated one from the Alexandria database"}, "ground_state": {"method": "r²SCAN+rVV10", "program": "dft", "energy_above_hull_meV_per_atom": 21, "magnetic_order": "ferromagnetic", "kind_of_order_is_decided_in_this_method": false}, "notes_on_the_results": {"notes": ["Spin–orbit coupling, which is left out, takes much of r²SCAN+rVV10's gap, so the real masses may be far from these, and even several times lighter.", "The valence band comes within 0.02 eV of its top at L too.", "Holes, whose edge lies at M: 71 mₑ in the ab plane and 76 along c, with a harmonic mean of 72. Their band comes within 0.02 eV of that edge at L, where the gap counts as direct. Their density-of-states mass, that of one band with both spins which would hold as many carriers as all their valleys do, is 12.7 mₑ. At the edge's own wavevector, the next band of its spin lies 0.45 eV lower. Among the states within 0.1 eV of the edge, that vertical distance falls to about 0.40 eV. The other spin's edge lies about 2.01 eV lower.", "The gap of these bands, 0.22 eV, is well under HSE06's, 0.53, so their edges may be other states than the real ones, or have other shapes.", "The remaining notes are on the crystal's structure and ground state.", "The ground state's moments on plutonium are the spins alone, without the orbital moments that spin–orbit coupling brings. The real moments on plutonium, and their order, may be quite different, or they may vanish.", "A distortion to a lower symmetry strains the crystal by up to 1.3% and shifts atoms by up to 0.03 Å, which is averaged out in the structure that is given."], "on_the_method": {"known_error": "We have no test on magnets or on bands as narrow as its electrons' and holes', whose masses depend strongly on the functional, and whose real carriers often hop as small polarons."}}, "run_times": {"this_property": ["r²SCAN+rVV10 single point with band energies, 4 runs (9 atoms, 90 k-points, spin-polarised): from 82 s (bands at 42 k-points) to 4.8 min (bands at 237 k-points) on 16 vCPUs, summing to 13 min.", "BoltzTraP2, band interpolation and Boltzmann transport (9 atoms, 7 bands, 247 irreducible k-points): 4 s on 4 vCPUs (Intel Xeon).", "Together these used 3.5 vCPU-hours."]}}